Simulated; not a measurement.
{"step": "AlClF* → AlCl* + F*", "face": "NiAl(110)", "about": "Part of a network of reactions for the thermal atomic layer deposition of NiAl on itself. The slab was cut from the crystal at rev-vdW-DF2's lattice (a = 2.881 Å), and is 6.2 Å thick, with its lowest 50% of atoms held and Al and Ni outermost. In rev-vdW-DF2 it had the lowest surface energy of 8 endings of 5 low-index faces that aren't polar, each in its smallest cell, at chemical potentials midway between those of the film's equilibria with its two neighbouring solids. In rev-vdW-DF2's tests of this slab with Cl, CO and an adatom, a finer k-mesh than the energies' moved an energy of adsorption by up to 0.02 eV (1.2%), a wider cell (where the site was the same) by 0.01 eV (1.1%), and more held layers by 0.04 eV (2.9%), where the percentages are of those energies' mean size.", "method": "Plane-wave PAW DFT in our DFT code. rev-vdW-DF2 made the structures and vibrations, from starts that learned potentials proposed, and r²SCAN+rVV10, optB88-vdW and RPBE are single points on those structures. optB88-vdW is close kin to rev-vdW-DF2, so their agreement shows little, and RPBE has no dispersion, so it binds large fragments too weakly. A star marks what is adsorbed. Each fragment is alone in its cell on a clean face, where a film that grows is crowded and rough. Energies are electronic, with no zero-point energy unless they say so. The slab is Al32Ni32, with its lowest 32 atoms held, in a cell of 0.94 nm² by 22.5 Å, with a dipole correction. Its k-mesh is 2×2 shifted for structures and 3×3 for energies, which are extrapolated from a Gaussian smearing of 0.2 eV. Each energy had a search for lower electronic states. rev-vdW-DF2's also tested for a magnet, and the other methods have spin only where it found one. Wavenumbers are with the slab held still, so by the reduced mass the stretch of a bond to one of its atoms is too low, by up to about half where that atom is much the lighter. Reactants and products are each at their lowest found, and apart, from runs that aren't among those timed here. Atoms count as bonded within 1.22 times the sum of their covalent radii plus 0.1 Å, and hollows of different stacking aren't told apart.", "search": "The learned potential PET-MAD began 18 scans and 40 guesses with the bonds half made, and refined the lowest, which it also tried at 24 other places. Another learned potential climbed from 32 copies of the lowest tops. DFT tried 2 of the lowest paths, and a lower one may exist. Moves between sites and conformers are taken to be faster than the step. One calculator jumped between all these structures, which is the likely cause of any warning on its trajectory's energy.", "known_errors": ["Against 15 barriers of small molecules on Ru, Rh, Ir and NiAl, derived from measurements (three are those of functionals that match molecular beams, one of them RPBE), the mean absolute error was 0.41 eV (46% of the mean size) in rev-vdW-DF2, 0.50 (55%) in r²SCAN+rVV10, 0.35 (39%) in optB88-vdW and 0.16 (18%) in RPBE. On average rev-vdW-DF2 put the 7 from the gas 0.56 eV (77%) too low, the 5 splittings on the surface 0.29 eV (31%) too low and the 3 recombinations 0.28 eV (22%) too high. In rev-vdW-DF2, 29 differences between them of over 0.2 eV (0.87 on average) were 58% off, and 86% had the right sign. So rev-vdW-DF2 missed our pass mark (0.2 eV and 25%, with differences under 50% off and 85% right in sign). RPBE met it. Trends between faces are barely tested. No measured case had a halogen, a precursor or a large ligand, or was on Mo or a silicide.", "In all 26 whole reactions that were checked against tabulated enthalpies (of metal halides, carbonyls and RuO₄), all four methods put the way from the gaseous precursor to the film too far uphill, by a mean 1.6 to 1.9 eV a molecule (47% to 57% of the mean size). Their spread doesn't show this error, and how it's shared among the steps is unknown.", "A random 162 steps were searched again on PET-MAD alone, about three times as hard and from another seed. In rev-vdW-DF2 its top was over 0.1 eV lower (about 14% of a typical barrier) in 24, and that much higher in 11. Only 10 of the lower ones were converged saddles that lead to the products, and those were at most 0.5 eV lower.", "As a test of the program alone, VASP made r²SCAN+rVV10 single points on the same structures for 1099 steps of smaller fragments without spin. Its barriers differed from our DFT code's by a mean 0.004 eV (0.6% of their mean size), and by at most 0.03."], "outcome": "The top is a saddle that was converged on DFT's forces, with a negative curvature along its mode. DFT relaxations from its two sides gave the structures before and after it. Those could stop at 0.05 eV/Å, so either may be a shelf and no true minimum.", "top_above_the_reactants_eV": {"rev-vdW-DF2": 0.79, "r²SCAN+rVV10": 0.92, "optB88-vdW": 0.77, "RPBE": 0.72, "range": "0.20 eV, 25% of their mean size (0.15 eV without RPBE)"}, "reaction_energy_eV": {"rev-vdW-DF2": 0.78, "r²SCAN+rVV10": 0.88, "optB88-vdW": 0.77, "RPBE": 0.68, "range": "0.20 eV, 26% of their mean size (0.11 eV without RPBE)", "signs": "agree"}, "rates": {"about": "By transition-state theory, at kT/h over the highest in free energy of the top and the two sides, with no tunnelling, diffusion or count of equivalent paths. Where two fragments meet, a constant is per site, and is to be multiplied by both coverages. The adsorbate's atoms vibrate harmonically on a rigid slab, with imaginary modes and those under 50 cm⁻¹ raised to that, which understates the entropy of what is loosely bound.", "°C": [200, 300, 400], "forward": {"rev-vdW-DF2_zero_point_change_to_the_top_eV": -0.02, "rev-vdW-DF2_prefactor_over_the_top_at_300_°C_per_s": "9.5e+12", "log10_rate_constant_per_s": {"rev-vdW-DF2": [4.8, 6.2, 7.3], "r²SCAN+rVV10": [3.4, 5.1, 6.3], "optB88-vdW": [5.0, 6.4, 7.4], "RPBE": [5.5, 6.8, 7.8], "range": [2.1, 1.7, 1.5], "range_without_RPBE": [1.6, 1.3, 1.1]}}, "backward": {"rev-vdW-DF2_zero_point_change_to_the_top_eV": -0.01, "rev-vdW-DF2_prefactor_over_the_top_at_300_°C_per_s": "2.1e+12", "log10_rate_constant_per_s": {"rev-vdW-DF2": [12.3, 12.3, 12.3], "r²SCAN+rVV10": [12.0, 12.1, 12.1], "optB88-vdW": [12.4, 12.4, 12.4], "RPBE": [11.9, 12.0, 12.1], "range": [0.5, 0.4, 0.3], "range_without_RPBE": [0.4, 0.3, 0.3]}}}, "in_rev-vdW-DF2": {"apart": {"AlClF*": "Al to 2 Al and 2 Ni; F to 1 Al", "AlCl*": "Al to 2 Al and 2 Ni", "F*": "F to 1 Al"}, "along_the_path": {"before": {"eV_against_the_top_on_the_structures_mesh": -0.8, "parting_Al1–F3_Å": 1.8, "bonded": "Al to 2 Al and 2 Ni; F to 1 Al"}, "top": {"eV_against_the_top_on_the_structures_mesh": 0.0, "parting_Al1–F3_Å": 2.78, "bonded": "Al to 2 Al and 2 Ni; F to 1 Al"}, "after": {"eV_against_the_top_on_the_structures_mesh": -0.02, "parting_Al1–F3_Å": 3.39, "bonded": "Al to 2 Al and 2 Ni; F to 1 Al"}}, "at_the_top": {"bonds_to_the_slab_Å": {"Al1–Ni(s)": [2.3, 2.47], "Al1–Al(s)": [2.78, 2.9], "F3–Al(s)": [1.73]}, "own_bonds_Å": {"Al1–Cl2": 2.09}, "bader_charge_e": -0.14, "bader_charges_e": {"Al1": 1.54, "Cl2": -0.78, "F3": -0.9}, "work_function_eV": {"clean": 4.89, "with_it": 5.46}, "d_band_centre_of_the_bonded_atoms_when_clean_eV": -1.53, "largest_move_of_a_slab_atom_Å": 0.35, "wavenumbers_cm-1": "65i 41 55 97 116 149 186 502 569", "structure_Å": "Al1 0.00 0.00 1.78; Cl2 -0.09 0.27 3.85; F3 0.18 -2.76 2.01; Al(s) -1.66 1.52 -0.04; Al(s) 1.85 -0.92 -0.09; Ni(s) 0.87 1.39 -0.08; Ni(s) -0.78 -0.82 -0.22; Al(s) 0.08 -3.21 0.34"}}, "run_times": ["a search for a fragment's poses with the learned potential PET-MAD (67 atoms): 467 s on 16 vCPUs (AMD EPYC).", "a search for a step's saddles with the learned potential PET-MAD (67 atoms): 913 s on 16 vCPUs (AMD EPYC).", "rev-vdW-DF2 search for a saddle and its ends in our DFT code, with the learned potential PET-MAD choosing the steps (67 atoms): 373 s on 16 vCPUs (AMD EPYC).", "rev-vdW-DF2 relaxation of a slab in our DFT code (64 atoms): 23 s on 16 vCPUs (AMD EPYC).", "rev-vdW-DF2 single point on a slab in our DFT code, with a search for lower electronic states, 3 runs (64 to 67 atoms): 11 to 208 s each on 16 vCPUs (AMD EPYC).", "r²SCAN+rVV10 single point on a slab in our DFT code, with a search for lower electronic states, 2 runs (64 to 67 atoms): 71 to 138 s each on 16 vCPUs (AMD EPYC).", "optB88-vdW single point on a slab in our DFT code, with a search for lower electronic states, 2 runs (64 to 67 atoms): 18 to 47 s each on 16 vCPUs (AMD EPYC).", "RPBE single point on a slab in our DFT code, with a search for lower electronic states, 2 runs (64 to 67 atoms): 17 to 34 s each on 16 vCPUs (AMD EPYC).", "searches for saddles and their ends with a learned potential, and not DFT (67 atoms): 17 s on one shared H100.", "rev-vdW-DF2 force constants of an adsorbate by finite differences in our DFT code (67 atoms): 196 s on 16 vCPUs (AMD EPYC)."]}